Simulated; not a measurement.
{"formula": "Na2PdSe2", "space_group": "Cmc2_1", "property": "Seebeck coefficient against doping and temperature", "of": {"carriers": "electrons"}, "method": {"name": "Boltzmann equation at a constant relaxation time, on HSE06's bands with spin–orbit coupling, as our own script fitted them to its levels and r²SCAN's", "program": "The DFT code and BoltzTraP2 26.3.1", "known_error": "In our tests on 16 doped crystals with gaps under 1 eV in r²SCAN, it missed 66 measured coefficients by 20 μV/K in the median, and nine in ten by under 70. Our checks add no k-points between the lines that a note describes, so a value can occasionally be off by several times what they show, above all where many bands cross near an edge, as in a supercell."}, "notes": ["Each mass is that of one parabolic band with as many electrons and the same conductivity or Seebeck coefficient.", "While one sign of carrier conducts, the coefficient depends on how the relaxation time changes with energy, and not on its length. The second set of values has scattering in proportion to the density of states, which in doped crystals missed measurements by more, nearly always falling short, and sometimes had the wrong sign.", "The highest power factor is sought among the dopings of 10¹⁷ to 10²¹ per cm³ that give the coefficient the carriers' own sign, and leave the Fermi level within 0.5 eV of the gap.", "Doping only moves the Fermi level in the static crystal's bands, which is crude at 10²¹ per cm³. Phonon drag and polarons are left out, and whether the crystal can be so doped or so heated isn't calculated."], "caution": "Some of these results are doubtful; see the notes after them.", "values": {"net_doping_per_cm3": [1e+18, 1e+19, 1e+20, 1e+21], "seebeck_coefficient_microvolt_per_K": {"300 K": [-569, -371, -179, -44], "600 K": [-648, -449, -254, -90], "900 K": [-697, -499, -303, -127]}, "seebeck_coefficient_with_scattering_by_density_of_states_microvolt_per_K": {"300 K": [-543, -345, -154, -17], "600 K": [-611, -413, -217, -45], "900 K": [-652, -454, -257, -77]}, "seebeck_coefficient_by_axis_microvolt_per_K": {"a": {"300 K": [-568, -370, -178, -47], "600 K": [-648, -450, -255, -95], "900 K": [-701, -503, -307, -134]}, "b": {"300 K": [-597, -399, -201, -39], "600 K": [-658, -460, -261, -64], "900 K": [-684, -487, -288, -85]}, "c": {"300 K": [-569, -371, -179, -32], "600 K": [-640, -442, -246, -70], "900 K": [-679, -482, -284, -99]}}, "conductivity_over_relaxation_time_1e18_per_ohm_m_s": {"300 K": [0.051, 0.51, 5.0, 46], "600 K": [0.049, 0.49, 4.8, 44], "900 K": [0.046, 0.46, 4.6, 41]}, "conductivity_over_relaxation_time_by_axis_1e18_per_ohm_m_s": {"a": {"300 K": [0.12, 1.2, 12, 110], "600 K": [0.12, 1.2, 11, 110], "900 K": [0.11, 1.1, 11, 100]}, "b": {"300 K": [0.0058, 0.059, 0.64, 7.2], "600 K": [0.0067, 0.067, 0.68, 6.2], "900 K": [0.0063, 0.063, 0.62, 5.2]}, "c": {"300 K": [0.025, 0.25, 2.5, 21], "600 K": [0.024, 0.24, 2.4, 19], "900 K": [0.021, 0.21, 2.1, 17]}}, "undoped_seebeck_coefficient_microvolt_per_K": {"900 K": -404}, "undoped_seebeck_coefficient_with_scattering_by_density_of_states_microvolt_per_K": {"900 K": -484}, "undoped_seebeck_coefficient_by_axis_microvolt_per_K": {"a": {"900 K": -724}, "b": {"900 K": 441}, "c": {"900 K": null}}, "undoped_conductivity_over_relaxation_time_1e18_per_ohm_m_s": {"900 K": 0.0011}, "undoped_conductivity_over_relaxation_time_by_axis_1e18_per_ohm_m_s": {"a": {"900 K": 0.0021}, "b": {"900 K": 0.00035}, "c": {"900 K": 0.00077}}, "undoped_carriers_of_each_sign_per_cm3": {"900 K": 1.6e+16}, "fermi_level_above_the_conduction_band_bottom_eV": {"300 K": [-0.11, -0.05, 0.02, 0.2], "600 K": [-0.27, -0.15, -0.02, 0.19], "900 K": [-0.45, -0.27, -0.08, 0.17]}, "conductivity_mass_in_electron_masses": {"300 K": [0.56, 0.56, 0.56, 0.62], "600 K": [0.58, 0.58, 0.58, 0.65], "900 K": [0.61, 0.61, 0.62, 0.68]}, "seebeck_mass_in_electron_masses": {"300 K": [1.8, 1.8, 1.7, 1.5], "600 K": [1.6, 1.6, 1.6, 1.6], "900 K": [1.6, 1.6, 1.6, 1.6]}, "highest_power_factor_over_relaxation_time_1e10_W_per_m_K2_s": {"300 K": 17, "600 K": 40, "900 K": 68}, "doping_at_that_power_factor_per_cm3": {"300 K": 1e+20, "600 K": 4e+20, "900 K": 7e+20}, "seebeck_coefficient_at_that_power_factor_microvolt_per_K": {"300 K": -153, "600 K": -151, "900 K": -147}, "gap_of_these_bands_eV": 1.54}, "structure": {"cell": {"a": 3.711, "b": 10.707, "c": 11.319}, "sites": [["Na", "4a", 0, 0.0634, 0], ["Na", "4a", 0, 0.3242, 0.2205], ["Pd", "4a", 0, 0.3648, 0.8788], ["Se", "4a", 0, 0.0468, 0.2592], ["Se", "4a", 0, 0.2225, 0.4998]], "relaxed_in": "r²SCAN", "starting_structure": "a calculated one from the Materials Project"}, "ground_state": {"method": "r²SCAN", "program": "dft", "energy_above_hull_meV_per_atom": 0, "magnetic_order": "none"}, "notes_on_the_results": {"notes": ["The bands are r²SCAN's, corrected by a fit to HSE06's own levels at 53 k-points. Near the edges the fit misses a point that is left out of it by about 12 meV, on average.", "The bands have a gap of 1.54 eV, against a gap of 0.90 eV in r²SCAN with spin–orbit coupling.", "Within 0.3 eV of their bottom, the conduction bands have minima at a point near k = (0.24, 0.15, 0) (2 valleys, in one spin–orbit branch), at a point near k = (0.25, 0.01, 0) (2 valleys, in one spin–orbit branch) and at a point near k = (0.22, 0, 0.5) (2 valleys, 0.25 eV higher). Here k is in the reciprocal axes of the conventional cell. Valleys with a barrier of under 15 meV between them count as one. Where the coupling parts the spins, a valley that is named for a point may lie beside it. Where two bands cross, the interpolation can make the crossing look like a valley.", "The sums count the calculated bands' states within 1.2 eV of the band edges, with BoltzTraP2's limit on the Fermi function's argument (fd._FD_XMAX) set to 60. For the second set, our script finds the mean squared velocity at each energy in bins of 0.005 meV, on up to eight randomly shifted k-meshes.", "BoltzTraP2 interpolated the bands from 637 k-points that symmetry leaves distinct, and misses further points near the edges by about 1 meV. The crystal's lattice planes lie up to 11.3 Å apart, so each k-point near a band edge was put on a line of 12 across the zone, at right angles to those planes. As a check, the sums were repeated with lines of half as many, and with a Fourier series that is smoother from one line to the next, each time with other random shifts. That changes the given tables of Seebeck coefficients and conductivities by 3% or less, with a coefficient's size taken as at least 86 μV/K and at most 500. Any that it changes by over 5%, or doesn't give, is null, as is an axis's coefficient wherever its conductivity is. So is any mass or power factor that rests on one, or itself changes by over 10%, or whose best doping isn't settled.", "The undoped values hang on the gap, and the coefficient above all on the assumption that electrons and holes have the same relaxation time. At 900 K they hold only for a perfect crystal, since a real one's defects can outnumber so few carriers. At 300 and 600 K so few carriers cross the gap that they aren't given.", "The values without an axis are for grains of all orientations side by side. It can conduct under 5% as well along b as it does at best, so the coefficient there is of little use.", "The remaining notes are on the crystal's structure and ground state.", "An estimate puts this formula's other structure higher. It rests on a stored DFT result in the DFT code's r²SCAN+rVV10, shifted by a fit to the scale of the DFT code's r²SCAN. Only the shift depends on a structure that a learned potential relaxed.", "At its size, the gap in r²SCAN is typically 20 to 40% too narrow, by our tests, and can be under half the real one."]}, "run_times": {"this_property": ["r²SCAN+SOC single point with band energies, 8 runs (10 atoms, 48 k-points): from 11 s (bands at 13 k-points) to 51 s (bands at 76 k-points) on 16 vCPUs, summing to 3.5 min.", "Gaussian-process model of a hybrid's correction to the bands, 4 runs: 2 s each on 4 vCPUs (AMD EPYC), summing to 8 s.", "HSE06+SOC single point with band energies, 4 runs (10 atoms, 24 k-points, light settings): from 85 s to 3.4 min (both of those: bands at 12 k-points) on 16 vCPUs, summing to 9.6 min.", "r²SCAN+SOC single point with band energies, 3 runs (10 atoms, 48 k-points): from 82 s (bands at 98 k-points) to 84 s (bands at 97 k-points) on 16 vCPUs (Intel Xeon), summing to 4.1 min.", "BoltzTraP2, band interpolation and Boltzmann transport, 3 runs (10 atoms, 16 bands): from 25 s (486 irreducible k-points) to 26 s (637 irreducible k-points) on 4 vCPUs (AMD EPYC), summing to 76 s.", "BoltzTraP2, band interpolation and search for valleys (10 atoms, 16 bands, 350 irreducible k-points): 4 s on 4 vCPUs (AMD EPYC).", "Together these used 4.7 vCPU-hours."]}}